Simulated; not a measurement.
{"material": "amorphous As₈Se₆₄Te₂₈", "family": "selector and phase-change alloys", "design": {"base": "Se", "second": "Te", "second_percent": 28, "third": "As", "third_percent": 8, "fourth": null, "fourth_percent": 0}, "nominal_atomic_percent": {"As": 8.0, "Se": 64.0, "Te": 28.0}, "method": "One cell of this glass. A learned potential (a NEP) made a melt of about 100 atoms at 1400 K. The DFT code then cooled it on r²SCAN+rVV10's own forces, from 1200 to 300 K at 14 K/ps under 0.3 GPa, at Γ, with large-core PAW datasets, a cutoff of 300 eV, a smearing of 0.15 eV, steps of 10 fs and a loose convergence of the electrons. It then relaxed the atoms and the volume at 0 K, with its usual datasets. One cell's values scatter about the glass's. The load was chosen to bring six trial glasses near their measured densities when a learned potential cooled them. So fast a quench leaves more disorder than a real glass has, and the composition may really crystallise or unmix. The DFT code calculated the cells in r²SCAN+rVV10 at Γ, without spin. A cell counts as relaxed if no force is over 0.15 eV/Å. A learned potential proposes how the ions follow a strain or a field, and directions in which it slides are pinned. That can leave one cell's modulus a fifth too high. The moduli are Voigt's averages, an upper bound. Neighbours are counted within 0.4 Å of the sum of their covalent radii but not across four-membered rings, and their means are over the atoms. The mean bond length averages each kind of bond's median. The formation energy is from the elements' crystals, in the same build and at the same cutoff but on their own k-meshes, with no correction. The electrons' responses are plain r²SCAN's. ε∞ and the Born charges are by perturbation theory, on a shifted 2×2×2 mesh. The spectrum is the DFT code's, of independent electrons on a 2×2×2 mesh, with the empty bands raised by HSE06's shift. Tauc's line is fitted where α is 100,000 to 400,000 per cm. The index is at 1550 nm, from that spectrum alone. The index leaves out the defects' absorption, below the Tauc gap or under 0.25 eV in r²SCAN. From that cut up to the foot of the range of Tauc's fit, or to 0.2 eV above the cut if that is higher, ε₂ is capped by a curve of Tauc's form, (1 − cut/E)², which is scaled to meet the spectrum there, so that ε₂ falls to zero with no step. That shape is a choice. The cut, and the share of ε₂ that the cap keeps, are the whole glass's. A nearly gapless cell's index can be a fifth from the others'. In plain r²SCAN this cell's gap is 1.00 eV at Γ, but 0.80 eV on the spectrum's mesh, so a gap at Γ overstates its band gap.", "check_against_measurements": "None of these values has been checked against measurements.", "atoms_in_the_cell": {"As": 8, "Se": 64, "Te": 28}, "density_g_per_cm3": 4.679, "youngs_modulus_gpa": null, "mean_coordination": 2.12, "mean_bond_length_angstrom": 2.486, "formation_energy_ev_per_atom": 0.053, "static_dielectric_constant": 11.409, "refractive_index": 2.987, "tauc_gap_ev": 1.243, "bulk_modulus_gpa": null, "shear_modulus_gpa": null, "electronic_dielectric_constant": 8.864, "hse06_gap_between_levels_at_gamma_ev": 1.401, "failures": [], "structure_relaxed_by_dft": {"cubic_cell_side_angstrom": 14.85, "positions_angstrom": {"As": [[0.192, 10.029, 11.318], [6.932, 2.992, 11.437], [12.084, 3.619, 1.787], [14.574, 13.915, 6.35], [1.52, 4.168, 9.595], [6.247, 14.356, 10.556], [0.797, 14.642, 13.883], [5.663, 0.17, 6.999]], "Se": [[10.379, 12.755, 6.902], [3.024, 12.641, 11.785], [7.867, 6.092, 6.895], [13.419, 13.342, 8.384], [4.613, 9.579, 11.407], [4.781, 9.782, 4.236], [9.816, 9.685, 13.81], [12.256, 4.515, 14.334], [7.162, 13.112, 0.977], [2.324, 3.148, 13.374], [6.725, 11.217, 9.553], [11.751, 1.911, 9.113], [4.304, 7.552, 7.71], [1.466, 4.777, 11.942], [1.253, 9.715, 13.426], [1.834, 12.904, 6.959], [8.14, 9.418, 8.858], [8.106, 12.911, 6.374], [11.603, 5.843, 5.251], [3.926, 0.938, 5.541], [0.268, 2.111, 14.044], [6.224, 14.206, 2.82], [6.158, 0.982, 12.474], [12.201, 5.327, 10.978], [14.05, 5.954, 14.322], [1.501, 11.805, 10.228], [13.121, 1.394, 1.712], [1.493, 4.697, 5.423], [5.095, 11.184, 7.879], [14.193, 12.598, 1.582], [9.187, 3.352, 12.174], [10.939, 9.452, 5.458], [12.304, 11.21, 1.508], [6.147, 9.651, 13.332], [14.01, 4.773, 2.624], [10.331, 8.214, 12.025], [9.012, 8.318, 0.622], [4.873, 0.903, 9.142], [4.635, 9.507, 0.184], [6.884, 2.091, 6.098], [4.901, 2.262, 0.855], [6.603, 1.608, 2.381], [3.891, 4.214, 9.083], [14.669, 7.73, 6.638], [5.317, 13.084, 14.328], [11.223, 0.151, 6.279], [3.816, 11.796, 0.625], [9.565, 12.931, 10.267], [8.405, 4.617, 0.979], [7.633, 4.544, 8.649], [0.342, 1.248, 7.243], [3.216, 5.464, 1.966], [2.032, 14.377, 1.176], [9.233, 11.681, 2.868], [9.603, 12.977, 12.622], [0.835, 6.485, 9.499], [14.312, 10.753, 4.83], [8.564, 2.635, 7.636], [13.641, 10.963, 8.215], [8.412, 0.054, 9.633], [2.462, 0.049, 12.175], [5.543, 4.437, 12.897], [8.222, 7.196, 3.866], [3.371, 9.605, 8.335]], "Te": [[13.011, 2.909, 11.048], [3.791, 4.692, 4.28], [2.698, 1.822, 2.037], [2.805, 8.022, 12.22], [0.964, 10.956, 2.824], [10.33, 6.829, 7.239], [8.147, 7.752, 10.767], [11.146, 7.386, 1.929], [12.911, 11.329, 12.098], [1.775, 7.659, 2.252], [6.319, 8.53, 2.653], [11.322, 14.795, 13.102], [4.763, 6.408, 10.009], [13.225, 6.176, 8.783], [2.573, 8.479, 4.7], [9.657, 1.837, 14.192], [7.116, 6.033, 14.118], [7.795, 10.927, 4.8], [11.612, 11.608, 4.033], [7.506, 4.802, 3.364], [13.126, 8.273, 0.366], [3.007, 13.502, 4.804], [9.865, 1.042, 4.347], [11.803, 10.215, 9.828], [0.019, 2.952, 4.289], [10.985, 0.014, 2.076], [13.134, 8.084, 4.747], [13.092, 2.671, 6.985]]}}, "notes_on_the_results": {"why_null": "Values of youngs_modulus_gpa, bulk_modulus_gpa and shear_modulus_gpa that aren't known to be sound are left out."}, "run_times": ["melt and quench on a learned NEP in LAMMPS, and an anneal on PET-MAD-S 1.6, of which only 4 hot melts are used here, 6 runs (100 atoms): 993 to 1,330 s each on 4 vCPUs (AMD EPYC).", "r²SCAN+rVV10 dynamics in the DFT code, for one of a quench's four stages, 16 runs (100 atoms): 171 to 332 s each on one H100.", "r²SCAN+rVV10 relaxation, 4 runs (100 atoms): 336 to 581 s each on 8 vCPUs (Intel Xeon).", "r²SCAN optical spectrum and HSE06 levels in the DFT code, 4 runs (100 atoms): 133 to 342 s each on 16 vCPUs (AMD EPYC, Intel Xeon).", "r²SCAN+rVV10 elastic constants in the DFT code, with the ions' moves proposed by the learned potential PET-MAD-S 1.6, 4 runs (100 atoms): 253 to 561 s each on 16 vCPUs (AMD EPYC, Intel Xeon).", "r²SCAN response to a field in the DFT code, 4 runs (100 atoms): 24 to 31 s each on one H100.", "r²SCAN+rVV10 force constants in the DFT code, along moves proposed by the learned potential PET-MAD-S 1.6, 4 runs (100 atoms): 154 to 215 s each on 16 vCPUs (AMD EPYC)."]}